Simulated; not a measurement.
{"formula": "ScPSe2S2", "space_group": "P-1", "property": "phonon spectrum", "method": {"name": "harmonic phonons by finite displacements in r²SCAN+rVV10", "program": "The DFT code for the forces and phonopy 4.13 for the interpolation, with our own scripts for the force constants and sums", "known_error": "In our tests of r²SCAN on insulators without moments, the highest optical frequency at Γ, without any longitudinal shift, was typically 1.3% from the measured one (91 crystals) and the entropy at 298 K 1.2% (62), with nine in ten within about 6 and 4%, but one soft polar mode was 30% too low."}, "notes": ["The force constants are from frozen waves at 8 distinct wavevectors, on a superlattice that is at least 12 Å across.", "The LO–TO splitting is from Born charges and ε∞ found by perturbation theory with r²SCAN.", "The optical frequencies at Γ are without the shift of the longitudinal modes.", "The sums over the modes are given whether or not the crystal survives to each temperature, and leave out anharmonicity and thermal expansion.", "An instability between the calculated wavevectors could be missed, as could a weak one to a uniform strain.", "The Debye temperature is that of a Debye spectrum with the same mean frequency, and can lie far from the usual one, which rests on the sound waves.", "The dispersion's lines are in the reciprocal axes of the conventional cell, and run from Γ up to the wave that doubles the primitive cell. A point with * is interpolated, which is least sure for the lowest branches, and can make a real mode imaginary. At ζ = 0 the longitudinal modes have their shift for that direction.", "Wavevectors q are in the reciprocal axes of the conventional cell.", "The remaining notes are on the crystal's structure and ground state.", "The gap in r²SCAN+rVV10 is typically 20 to 30% too narrow, by our tests."], "caution": "Some of these results are doubtful; see the notes after them.", "structure": {"cell": {"a": 6.437, "b": 6.606, "c": 6.938, "alpha": 84.02, "beta": 88.75, "gamma": 78.58}, "sites": [["Sc", "2i", 0.2077, 0.1918, 0.0655], ["P", "2i", 0.3136, 0.7714, 0.8152], ["Se", "2i", 0.0689, 0.0559, 0.7385], ["Se", "2i", 0.4102, 0.2715, 0.3719], ["S", "2i", 0.1261, 0.5531, 0.8098], ["S", "2i", 0.4148, 0.7874, 0.0916]], "relaxed_in": "r²SCAN+rVV10", "starting_structure": "a calculated one from the Open Quantum Materials Database"}, "values": {"has_imaginary_modes": false, "highest_frequency_cm-1": 556, "optical_frequencies_at_gamma_cm-1": [69, 71, 87, 92, 108, 113, 117, 126, 136, 139, 143, 162, 163, 173, 173, 217, 219, 230, 241, 252, 264, 270, 277, 280, 281, 320, 324, 447, 461, 507, 508, 536, 547], "highest_longitudinal_frequency_at_gamma_cm-1": 555, "frequencies_at_zone_boundary_cm-1": {"q = (0, 0, 1/2)": [21, 31, 44, 55, 82, 82, 87, 104, 115, 116, 121, 138, 141, 147, 162, 162, 171, 172, 216, 217, 230, 240, 254, 268, 270, 278, 281, 284, 321, 324, 450, 459, 507, 510, 541, 548], "q = (0, 1/2, 0)": [36, 40, 52, 71, 77, 81, 84, 110, 110, 117, 132, 139, 140, 150, 168, 168, 176, 186, 222, 224, 233, 242, 245, 248, 263, 272, 282, 303, 314, 327, 455, 456, 508, 512, 542, 542], "q = (1/2, 0, 0)": [41, 54, 56, 67, 77, 92, 97, 99, 112, 112, 126, 130, 144, 147, 157, 162, 178, 186, 220, 223, 240, 240, 245, 245, 273, 277, 292, 299, 324, 325, 455, 466, 514, 517, 538, 554], "q = (0, 1/2, 1/2)": [44, 50, 53, 74, 79, 80, 84, 108, 111, 116, 124, 137, 145, 152, 165, 167, 173, 186, 222, 224, 234, 240, 245, 247, 266, 272, 281, 304, 315, 326, 452, 456, 502, 516, 541, 542], "q = (1/2, 1/2, 1/2)": [45, 55, 70, 76, 84, 89, 98, 104, 108, 115, 121, 134, 137, 150, 152, 165, 190, 203, 216, 227, 233, 241, 248, 255, 266, 278, 281, 287, 318, 326, 453, 456, 515, 517, 528, 551], "q = (1/2, 0, 1/2)": [46, 55, 57, 59, 73, 98, 98, 104, 111, 113, 126, 139, 143, 147, 149, 161, 179, 182, 218, 222, 239, 241, 245, 246, 275, 277, 293, 294, 324, 324, 457, 458, 512, 522, 538, 548], "q = (1/2, 1/2, 0)": [49, 59, 67, 75, 78, 89, 96, 106, 107, 111, 120, 132, 140, 147, 160, 164, 193, 204, 214, 228, 233, 241, 249, 255, 266, 279, 281, 287, 319, 325, 451, 461, 511, 520, 526, 556]}, "dispersion_cm-1": {"(ζ, 0, 0)": {"ζ = 0": [0, 0, 0, 70, 71, 87, 92, 108, 113, 117, 129, 136, 139, 143, 162, 163, 173, 176, 217, 221, 235, 241, 252, 268, 270, 277, 281, 314, 320, 324, 455, 461, 507, 519, 544, 547], "ζ = 1/4*": [23, 30, 56, 71, 74, 87, 98, 105, 106, 115, 125, 131, 140, 151, 156, 162, 172, 186, 220, 225, 230, 241, 246, 260, 277, 278, 282, 308, 322, 325, 454, 464, 511, 518, 540, 551], "ζ = 1/2": [41, 54, 56, 67, 77, 92, 97, 99, 112, 112, 126, 130, 144, 147, 157, 162, 178, 186, 220, 223, 240, 240, 245, 245, 273, 277, 292, 299, 324, 325, 455, 466, 514, 517, 538, 554]}, "(0, ζ, 0)": {"ζ = 0": [0, 0, 0, 70, 71, 87, 92, 108, 117, 118, 126, 136, 139, 143, 163, 165, 173, 176, 217, 219, 241, 241, 252, 265, 270, 277, 281, 291, 320, 325, 458, 461, 507, 513, 540, 547], "ζ = 1/4*": [19, 30, 45, 66, 76, 86, 90, 103, 112, 121, 129, 138, 139, 146, 164, 168, 174, 180, 221, 223, 232, 241, 249, 262, 264, 272, 282, 297, 317, 326, 456, 459, 508, 513, 540, 545], "ζ = 1/2": [36, 40, 52, 71, 77, 81, 84, 110, 110, 117, 132, 139, 140, 150, 168, 168, 176, 186, 222, 224, 233, 242, 245, 248, 263, 272, 282, 303, 314, 327, 455, 456, 508, 512, 542, 542]}, "(0, 0, ζ)": {"ζ = 0": [0, 0, 0, 69, 71, 87, 92, 108, 113, 117, 126, 136, 139, 143, 162, 163, 173, 173, 217, 219, 231, 241, 252, 267, 270, 278, 281, 285, 320, 325, 447, 461, 507, 510, 541, 547], "ζ = 1/4*": [14, 21, 30, 61, 78, 85, 90, 106, 115, 116, 123, 138, 139, 145, 162, 164, 172, 173, 217, 218, 230, 240, 253, 267, 270, 278, 281, 285, 321, 325, 448, 460, 507, 510, 541, 548], "ζ = 1/2": [21, 31, 44, 55, 82, 82, 87, 104, 115, 116, 121, 138, 141, 147, 162, 162, 171, 172, 216, 217, 230, 240, 254, 268, 270, 278, 281, 284, 321, 324, 450, 459, 507, 510, 541, 548]}}, "density_of_states": {"bin_width_cm-1": 40, "percent_of_modes": [2, 11, 15, 13, 9, 10, 13, 7, 4, 0, 0, 6, 5, 6]}, "mean_frequency_cm-1": 229, "mean_frequency_by_element_cm-1": {"Sc": 202, "P": 389, "Se": 140, "S": 252}, "debye_temperature_of_the_mean_frequency_K": 439, "widest_gap_cm-1": 119, "branch_groups": [{"branches": 18, "range_cm-1": [0, 204], "kinetic_energy_percent": {"Se": 55, "S": 22, "Sc": 16}}, {"branches": 12, "range_cm-1": [214, 328], "kinetic_energy_percent": {"S": 54, "Sc": 25, "Se": 15}}, {"branches": 2, "range_cm-1": [447, 466], "kinetic_energy_percent": {"P": 74, "Se": 12, "S": 12}}, {"branches": 4, "range_cm-1": [502, 556], "kinetic_energy_percent": {"P": 61, "S": 35}}], "zero_point_energy_meV_per_atom": 42.6, "vibrational_free_energy_meV_per_atom": {"50 K": 42, "100 K": 38, "200 K": 22, "298 K": -4, "600 K": -125, "1000 K": -344}, "vibrational_entropy_J_per_K_mol_atoms": {"50 K": 3.6, "100 K": 10.1, "200 K": 21.4, "298 K": 29.7, "600 K": 46.0, "1000 K": 58.4}, "isochoric_heat_capacity_J_per_K_mol_atoms": {"50 K": 6.2, "100 K": 12.9, "200 K": 19.4, "298 K": 22.0, "600 K": 24.1, "1000 K": 24.6}, "isochoric_specific_heat_at_298_K_J_per_g_K": 0.442, "mean_on_site_force_constant_N_per_m": {"Sc": 125, "P": 326, "Se": 131, "S": 152}, "rms_displacement_along_one_axis_at_298_K_Å": {"Sc": 0.116, "P": 0.111, "Se": 0.125, "S": 0.124}, "rms_displacement_along_one_axis_at_0_K_Å": {"Sc": 0.05, "P": 0.048, "Se": 0.047, "S": 0.055}, "rms_displacement_by_axis_at_298_K_Å": {"Sc": {"a": 0.099, "b": 0.108, "c": 0.135}, "P": {"a": 0.097, "b": 0.102, "c": 0.13}, "Se": {"a": 0.114, "b": 0.131, "c": 0.127}, "S": {"a": 0.106, "b": 0.112, "c": 0.151}}}, "ground_state": {"method": "r²SCAN+rVV10", "program": "dft", "energy_above_hull_meV_per_atom": 5, "magnetic_order": "none"}, "notes_on_the_results": {"notes": ["The zone's boundary is listed only where a wave doubles the cell. The softest mode there has 46% of its kinetic energy on Se, 25% on S, 18% on Sc and 11% on P.", "The displacements are rough, since they rest on long waves that slide layers, chains or molecules past one another."]}, "run_times": {"this_property": ["r²SCAN+rVV10 single point, 163 runs: from 7 s (12 atoms, 96 k-points) to 66 s (24 atoms, 48 k-points) on 16 vCPUs, summing to 80 min.", "r²SCAN DFPT permittivity and Born charges with their ground state (12 atoms, 60 k-points, further k-points of its own for the field's response): 34 s on 16 vCPUs (Intel Xeon).", "phonopy, phonon spectrum and thermal properties from given force constants (12 atoms): 5 s on 4 vCPUs (AMD EPYC).", "phonopy, phonon density of states from given force constants (12 atoms): 2 s on 4 vCPUs (AMD EPYC).", "phonopy, phonon dispersion from given force constants (12 atoms): 2 s on 4 vCPUs (AMD EPYC).", "Together these used 21 vCPU-hours."]}}